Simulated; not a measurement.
{"formula": "Ca8Pd2Ga", "space_group": "Cm", "property": "Bader charges", "method": {"name": "r²SCAN, with Bader's analysis of the density", "program": "our DFT code", "known_error": "In our tests on over 100 crystals, our DFT code's and VASP's mean charges of an element differed by 0.01 e in the median, and by about 0.3 e at most, in perchlorates, where our DFT code's match a calculation with all the electrons."}, "notes": ["Sites are numbered by element in the order of the structure's list, and are given only where an element's atoms differ by 0.05 e or more.", "A Bader charge is not an oxidation state: in a salt it's usually smaller, and in an alloy it also counts how the atoms share the space.", "Our own script averages the atoms' charges, and gives any maximum of the density on a bond between two like atoms of a non-metal or metalloid to those atoms.", "Electrons between the atoms, as in an electride, count as an atom's unless the density has a maximum there."], "values": {"mean_charges_e": {"Ca": 1.14, "Pd": -3.15, "Ga": -2.84}, "charges_of_unlike_sites_e": {"Ca1": 1.18, "Ca2": 1.17, "Ca3": 1.21, "Ca4": 1.09, "Ca5": 1.1}, "mean_basin_volumes_Å3": {"Ca": 19.6, "Pd": 59.2, "Ga": 64.6}}, "structure": {"cell": {"a": 9.073, "b": 13.436, "c": 5.772, "beta": 104.84}, "sites": [["Ca", "2a", 0, 0, 0], ["Ca", "2a", 0.2616, 0, 0.619], ["Ca", "4b", 0.1297, 0.265, 0.8088], ["Ca", "4b", 0.3279, 0.3686, 0.3887], ["Ca", "4b", 0.4349, 0.1311, 0.2192], ["Pd", "4b", 0.1329, 0.1849, 0.3111], ["Ga", "2a", 0.629, 0, 0.8714]], "relaxed_in": "r²SCAN", "starting_structure": "a calculated one from the Alexandria database"}, "ground_state": {"method": "r²SCAN", "program": "our DFT code", "energy_above_hull_meV_per_atom": 86, "magnetic_order": "none"}, "run_times": {"this_property": ["Our DFT code, r²SCAN single point with Bader charges (11 atoms, 288 k-points): 26 s on 16 vCPUs (AMD EPYC)."]}}